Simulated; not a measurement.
{"property": "binding energies and charge levels of a defect pair", "host": "4H-SiC", "formula": "SiC", "space_group": "P6_3mc", "defect": "Al on a site of Si next to P on a site of C", "symbol": "Al_Si–P_C", "method": "The defects' values and the gaps are calculated by DFT, and not measured. The main ones are the hybrid HSE06's, with r²SCAN's beside them where those were obtained. The program is the DFT code, a plane-wave PAW code, at 420 eV, with one mean-value k-point in each supercell. In every functional the cell is held at r²SCAN's lattice, and the host's sites and the distances between them are r²SCAN's. At each charge r²SCAN relaxed many starts in the small cell (sites, bonds made or broken, spins and random moves), and the best of those in the main cell. HSE06 then relaxed the best few at the charges that might be stable, with further starts where a carrier might settle on one atom. In the main cell the lowest states' energies add r²SCAN's change from that k-point to a 2×2×2 mesh. Charged cells have Kumagai and Oba's correction (Phys. Rev. B 89, 195205), by our own code, with the static permittivity. Band edges are the perfect crystal's in the same functional, a hybrid's from a coarse mesh plus r²SCAN's change to a fine one, and they aren't shifted to the measured gap. As a check of the size, r²SCAN's lowest structures were relaxed again in the large cell. There is no spin–orbit coupling, dispersion term or vibrational energy. Each run's spin is collinear and fixed. Open shells with no net spin were tried only on dangling bonds in a covalent crystal, or where some moments had turned over by themselves. Holes on separate anions were mostly tried only with parallel spins, so their net spin is undecided.", "known_error": "Against 60 measured levels of pairs, most of them in Si and none a deep one in an oxide, this method's HSE06 missed by 0.09 eV on average and by at most 0.42, so close levels or spins may be in the wrong order, and 14 of the 60 came out metastable or at or beyond a band's edge. Against 18 measured binding energies HSE06 missed by 0.21 eV on average and by at most 0.74, nearly always binding too strongly. Other functionals' values weren't checked against measurements. Levels in wide-gap oxides and nitrides are probably less sure, since they move with the share of exact exchange. The large cell moved about 95% of r²SCAN's levels and bindings by 0.09 eV or less, though it tends to move a layered host's further. Searching 61 defects again, with three times the random moves, found a lower state in HSE06 for 5 of them, by 0.2 to 0.5 eV, and at 7 of 183 stable charges.", "definitions": "The two parts are nearest neighbours of their kinds of site, and an interstitial lies beside its partner or on an atom beside it. A binding energy is the separate parts' energy less the pair's, so it's positive where they attract. At a fixed charge the parts share it in the cheapest way that their counted states allow, which may leave a hole (h⁺) or an electron (e⁻) to the crystal. At a given Fermi level each has its own stable charge, and electrons come and go at that level. A neutral defect is the lowest of its neutral state and its charged ones with their carriers given to the crystal, at the band's edge or self-trapped. Each charge has the lowest sites, shape and spin that were found for it, so a level may join states on unlike sites. Levels are thermodynamic. Stable charges, structures and unlabelled values are HSE06's. A level at or just beyond an edge is of a localised state, and may lie inside the real gap, above all where HSE06's is too narrow. Another functional's values are for the same charges, from its own valence band, and may lie outside its own gap. They're left out where no such state was obtained in it, or its lowest isn't counted. A state isn't counted if a carrier has over 30% of its weight spread on the far half of the atoms, so shallow, hydrogen-like levels are missing, and such a donor or acceptor shows as charged across the gap. Nor is one in which the host breaks down at an extreme charge, by joining its anions with more holes than the parts bring or by further atoms leaving their sites, though most that have a milder charge's shape do count, as do most pairs with v_O at +2. Such states weren't searched in full. A state's energy is its cell's less the perfect cell's, with its electrons exchanged at the valence band's top and no reservoir for its atoms. Its nearest atoms are in Å from its middle. An atom's moment is the spin in its share of the cell, which can be a neighbour's dangling bond's. A small v is a vacancy.", "notes_with_values_in_HSE06_unless_they_name_another_method": [], "band_gap_eV": {"HSE06": 3.14, "r2SCAN": 2.6}, "binding_energies": {"at_fixed_charge": [{"reaction": "Al_Si(-1) + P_C(+1) → Al_Si–P_C(0)", "binding_eV": {"HSE06": 0.49, "r2SCAN": 0.47, "r2SCAN_in_the_large_cell": 0.47}}], "by_fermi_level_in_HSE06": [{"fermi_level": "the valence band's top", "reaction": "Al_Si(0) + P_C(+1) + e⁻ → Al_Si–P_C(0)", "binding_eV": {"HSE06": 0.32}}, {"fermi_level": "mid-gap", "reaction": "Al_Si(-1) + P_C(+1) → Al_Si–P_C(0)", "binding_eV": {"HSE06": 0.49}}, {"fermi_level": "the conduction band's bottom", "reaction": "Al_Si(-1) + P_C(+1) → Al_Si–P_C(0)", "binding_eV": {"HSE06": 0.49}}], "between_neutral_defects_in_HSE06": {"binding_eV": {"HSE06": 3.46}, "with_their_carriers_in_the_crystal": ["P_C(+1)"]}, "further_apart_in_r2SCAN": {"charge": 0, "about": "Some pairings beyond nearest neighbours, on the nearest pair's kinds of site, each relaxed once at its spin, with no search. A negative energy means that it's bound more strongly.", "pairings": [{"sites_apart_Å": 3.15, "energy_above_the_nearest_pair_eV": {"r2SCAN": -0.11}}, {"sites_apart_Å": 3.61, "energy_above_the_nearest_pair_eV": {"r2SCAN": 0.05}}, {"sites_apart_Å": 4.4, "energy_above_the_nearest_pair_eV": {"r2SCAN": 0.14}}]}}, "stable_charges_in_HSE06": [0], "charge_transition_levels": [], "parts_alone": {"Al_Si": {"stable_charges_in_HSE06": [0, -1], "charge_transition_levels": [{"transition": "(0/-1)", "above_valence_band_eV": {"HSE06": 0.16}, "below_conduction_band_in_HSE06_eV": 2.98}]}, "P_C": {"stable_charges_in_HSE06": [1], "charge_transition_levels": []}}, "states": [{"method": "HSE06, with r²SCAN's change to the finer mesh in its energy", "charge": 2, "stable_for_fermi_levels_eV": null, "net_spin_μB": 0, "structure": "One P lies on a 4-fold site of C, with 3 Si at 2.14 to 2.15 Å and 1 Al at 2.27 Å. One Al lies 0.36 Å from a 4-fold site of Si, with 3 C at 1.92 to 1.93 Å and 1 P at 2.27 Å. Those two atoms are 2.27 Å apart.", "energy_eV": {"HSE06": -404.064}, "of_which_Kumagai_Oba_correction_eV": 0.626}, {"method": "HSE06, with r²SCAN's change to the finer mesh in its energy", "charge": 1, "stable_for_fermi_levels_eV": null, "net_spin_μB": 1, "structure": "One P lies on a 4-fold site of C, with 3 Si at 2.14 to 2.15 Å and 1 Al at 2.23 Å. One Al lies 0.40 Å from a 4-fold site of Si, with 3 C at 1.93 to 1.97 Å and 1 P at 2.23 Å. Those two atoms are 2.23 Å apart. Its largest moments, in μB, are 0.14 on C.", "energy_eV": {"HSE06": -404.556}, "of_which_Kumagai_Oba_correction_eV": 0.185}, {"method": "HSE06, with r²SCAN's change to the finer mesh in its energy", "charge": 0, "stable_for_fermi_levels_eV": [0.0, 3.14], "net_spin_μB": 0, "structure": "One P lies on a 4-fold site of C, with 3 Si at 2.13 to 2.14 Å and 1 Al at 2.23 Å. One Al lies 0.39 Å from a 4-fold site of Si, with 3 C at 1.94 Å and 1 P at 2.23 Å. Those two atoms are 2.23 Å apart.", "energy_eV": {"HSE06": -404.691}, "of_which_Kumagai_Oba_correction_eV": 0, "nearest_atoms": ["P 0.00 0.00 1.12", "Al 0.00 0.00 -1.12", "C -1.66 0.95 -1.43", "C 0.00 -1.91 -1.42", "C 1.66 0.96 -1.42", "Si 0.00 2.00 1.87", "Si 1.73 -1.00 1.87", "Si -1.73 -1.00 1.87"], "next_state_found": {"method": "HSE06, with r²SCAN's change to the finer mesh in its energy", "higher_by_eV": {"HSE06": 0.06}, "net_spin_μB": 0, "structure": "One Al lies 0.32 Å from a 4-fold site of Si, with 3 C at 1.94 Å and 1 P at 2.22 Å. One P lies on a 4-fold site of C, with 3 Si at 2.13 to 2.14 Å and 1 Al at 2.22 Å. Those two atoms are 2.22 Å apart."}}], "search": {"charges_tried": [-2, -1, 0, 1, 2, 3, 4], "r2SCAN_relaxations_in_the_small_cell": 317, "r2SCAN_relaxations_in_the_main_cell": 17, "HSE06_relaxations": 8}, "host_crystal": {"lattice": "relaxed in r²SCAN", "primitive_cell_Å": ["3.0775 0.0000 0.0000", "-1.5388 2.6652 0.0000", "0.0000 0.0000 10.0765"], "atoms_Å": ["Si 0.0000 0.0000 10.0762", "Si 0.0000 0.0000 5.0380", "Si 0.0000 1.7768 2.5194", "Si 1.5388 0.8884 7.5577", "C 0.0000 0.0000 1.8885", "C 0.0000 0.0000 6.9268", "C 0.0000 1.7768 4.4143", "C 1.5388 0.8884 9.4526"], "static_permittivity_in_r2SCAN_xx_yy_zz": [9.7, 9.7, 10.4], "supercells": {"small": {"atoms": 96, "nearest_image_Å": 10.7}, "main": {"atoms": 160, "nearest_image_Å": 12.3, "matrix": [[0, 4, 0], [2, -1, -1], [-5, -2, 0]], "k_point": [0.188, 0.145, 0.25]}, "large": {"atoms": 320, "nearest_image_Å": 15.9}}}, "run_times": ["search of many r²SCAN relaxations, four at a time, in the small cell, 11 runs (96 atoms): 464 to 1,258 s each on 16 vCPUs (AMD EPYC).", "r²SCAN relaxation, in the main cell, 21 runs: 28 to 79 s each on 8 vCPUs (AMD EPYC, Intel Xeon).", "HSE06 band edges, in the primitive cell (8 atoms): 8 s on 32 vCPUs (AMD EPYC).", "r²SCAN band edges, in the primitive cell, 2 runs (8 atoms): 6 to 10 s each on 32 vCPUs (AMD EPYC).", "HSE06 relaxation, in the main cell, 9 runs: 5 to 10 s each on one H100.", "r²SCAN single point, in the main cell on 2×2×2 k-points, 20 runs: 29 to 88 s each on 16 vCPUs (AMD EPYC).", "r²SCAN single point, in the main cell, 8 runs: 20 to 51 s each on 8 vCPUs (AMD EPYC).", "r²SCAN relaxation, in the large cell: 31 s on 32 vCPUs (AMD EPYC).", "r²SCAN relaxation, in the large cell, 2 runs: 5 to 6 s each on one H100."]}